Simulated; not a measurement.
{"step": "Si(CH3)2* → SiCH3* + CH3*", "face": "Pt(111)", "about": "Part of a network of reactions for the thermal atomic layer deposition of Pt on itself. The slab was cut from the crystal at rev-vdW-DF2's lattice (a = 3.954 Å), and is 6.8 Å thick, with its lowest 50% of atoms held. In rev-vdW-DF2's tests of this slab with Cl, CO and an adatom, a finer k-mesh than the energies' moved an energy of adsorption by up to 0.02 eV (1.5%), a wider cell (where the site was the same) by 0.03 eV (1.7%), and more held layers by 0.04 eV (2.7%), where the percentages are of those energies' mean size.", "method": "Plane-wave PAW DFT in our DFT code. rev-vdW-DF2 made the structures and vibrations, from starts that learned potentials proposed, and r²SCAN+rVV10, optB88-vdW and RPBE are single points on those structures. optB88-vdW is close kin to rev-vdW-DF2, so their agreement shows little, and RPBE has no dispersion, so it binds large fragments too weakly. A star marks what is adsorbed. Each fragment is alone in its cell on a clean face, where a film that grows is crowded and rough. Energies are electronic, with no zero-point energy unless they say so. The slab is Pt76, with its lowest 38 atoms held, in a cell of 1.29 nm² by 25 Å, with a dipole correction. Its k-mesh is 2×2 shifted for structures and 3×3 shifted for energies, which are extrapolated from a Gaussian smearing of 0.2 eV. Each energy had a search for lower electronic states. rev-vdW-DF2's also tested for a magnet, and the other methods have spin only where it found one. Wavenumbers are with the slab held still, so by the reduced mass the stretch of a bond to one of its atoms is too low, by up to about half where that atom is much the lighter. Reactants and products are each at their lowest found, and apart, from runs that aren't among those timed here. Atoms count as bonded within 1.22 times the sum of their covalent radii plus 0.1 Å, and hollows of different stacking aren't told apart.", "search": "The learned potential PET-MAD began 18 scans and 40 guesses with the bonds half made, and refined the lowest, which it also tried at 24 other places. Another learned potential climbed from 32 copies of the lowest tops. DFT tried 3 of the lowest paths, and a lower one may exist. Moves between sites and conformers are taken to be faster than the step. One calculator jumped between all these structures, which is the likely cause of any warning on its trajectory's energy.", "known_errors": ["Against 15 barriers of small molecules on Ru, Rh, Ir and NiAl, derived from measurements (three are those of functionals that match molecular beams, one of them RPBE), the mean absolute error was 0.41 eV (46% of the mean size) in rev-vdW-DF2, 0.50 (55%) in r²SCAN+rVV10, 0.35 (39%) in optB88-vdW and 0.16 (18%) in RPBE. On average rev-vdW-DF2 put the 7 from the gas 0.56 eV (77%) too low, the 5 splittings on the surface 0.29 eV (31%) too low and the 3 recombinations 0.28 eV (22%) too high. In rev-vdW-DF2, 29 differences between them of over 0.2 eV (0.87 on average) were 58% off, and 86% had the right sign. So rev-vdW-DF2 missed our pass mark (0.2 eV and 25%, with differences under 50% off and 85% right in sign). RPBE met it. Trends between faces are barely tested. No measured case had a halogen, a precursor or a large ligand, or was on Mo or a silicide.", "A random 162 steps were searched again on PET-MAD alone, about three times as hard and from another seed. In rev-vdW-DF2 its top was over 0.1 eV lower (about 14% of a typical barrier) in 24, and that much higher in 11. Only 10 of the lower ones were converged saddles that lead to the products, and those were at most 0.5 eV lower.", "As a test of the program alone, VASP made r²SCAN+rVV10 single points on the same structures for 1099 steps of smaller fragments without spin. Its barriers differed from our DFT code's by a mean 0.004 eV (0.6% of their mean size), and by at most 0.03."], "outcome": "The top is a saddle that was converged on DFT's forces, with a negative curvature along its mode. DFT relaxations from its two sides gave the structures before and after it. Those could stop at 0.05 eV/Å, so either may be a shelf and no true minimum.", "top_above_the_reactants_eV": {"rev-vdW-DF2": 0.37, "r²SCAN+rVV10": 0.28, "optB88-vdW": 0.47, "RPBE": 0.5, "range": "0.22 eV, 54% of their mean size (0.19 eV without RPBE)"}, "reaction_energy_eV": {"rev-vdW-DF2": -0.47, "r²SCAN+rVV10": -0.58, "optB88-vdW": -0.41, "RPBE": -0.4, "range": "0.18 eV, 39% of their mean size (0.17 eV without RPBE)", "signs": "agree"}, "rates": {"about": "By transition-state theory, at kT/h over the highest in free energy of the top and the two sides, with no tunnelling, diffusion or count of equivalent paths. Where two fragments meet, a constant is per site, and is to be multiplied by both coverages. The adsorbate's atoms vibrate harmonically on a rigid slab, with imaginary modes and those under 50 cm⁻¹ raised to that, which understates the entropy of what is loosely bound.", "°C": [200, 300, 400], "forward": {"rev-vdW-DF2_zero_point_change_to_the_top_eV": -0.01, "rev-vdW-DF2_prefactor_over_the_top_at_300_°C_per_s": "7.8e+11", "log10_rate_constant_per_s": {"rev-vdW-DF2": [8.1, 8.7, 9.2], "r²SCAN+rVV10": [9.0, 9.5, 9.9], "optB88-vdW": [7.0, 7.9, 8.5], "RPBE": [6.6, 7.6, 8.2], "range": [2.4, 1.9, 1.7], "range_without_RPBE": [2.0, 1.6, 1.4]}}, "backward": {"rev-vdW-DF2_zero_point_change_to_the_top_eV": -0.01, "rev-vdW-DF2_prefactor_over_the_top_at_300_°C_per_s": "4.9e+11", "log10_rate_constant_per_s": {"rev-vdW-DF2": [2.9, 4.5, 5.5], "r²SCAN+rVV10": [2.7, 4.2, 5.3], "optB88-vdW": [2.5, 4.1, 5.2], "RPBE": [2.3, 3.9, 5.1], "range": [0.6, 0.6, 0.4], "range_without_RPBE": [0.4, 0.4, 0.3]}}}, "in_rev-vdW-DF2": {"apart": {"Si(CH3)2*": "Si to 2 Pt", "CH3*": "C to 1 Pt", "SiCH3*": "Si to 3 Pt"}, "along_the_path": {"before": {"eV_against_the_top_on_the_structures_mesh": -0.37, "parting_Si5–C6_Å": 1.88, "bonded": "Si to 2 Pt"}, "top": {"eV_against_the_top_on_the_structures_mesh": 0.0, "parting_Si5–C6_Å": 2.12, "bonded": "Si to 3 Pt; C to 1 Pt"}, "after": {"eV_against_the_top_on_the_structures_mesh": -0.32, "parting_Si5–C6_Å": 2.9, "bonded": "Si to 3 Pt; C to 1 Pt"}}, "at_the_top": {"bonds_to_the_slab_Å": {"Si5–Pt(s)": [2.3, 2.31, 2.44], "C6–Pt(s)": [2.3]}, "own_bonds_Å": {"C1–H2": 1.1, "C1–H3": 1.1, "C1–H4": 1.1, "C1–Si5": 1.87, "Si5–C6": 2.12, "C6–H7": 1.1, "C6–H8": 1.1, "C6–H9": 1.1}, "bader_charge_e": 1.27, "bader_charges_e": {"C1": -0.71, "H2": 0.03, "H3": 0.05, "H4": 0.03, "Si5": 2.19, "C6": -0.51, "H7": 0.05, "H8": 0.05, "H9": 0.1}, "work_function_eV": {"clean": 5.95, "with_it": 5.07}, "d_band_centre_of_the_bonded_atoms_when_clean_eV": -2.18, "largest_move_of_a_slab_atom_Å": 0.21, "wavenumbers_cm-1": "150i 78 107 141 175 200 262 273 329 391 593 701 726 745 799 1168 1220 1354 1376 1386 1402 2907 2941 2960 3023 3032 3038", "structure_Å": "C1 0.00 0.00 3.39; H2 0.16 0.92 3.97; H3 -1.08 -0.13 3.21; H4 0.37 -0.86 3.96; Si5 0.85 0.10 1.72; C6 2.82 0.33 2.47; H7 2.53 1.22 3.06; H8 2.75 -0.60 3.06; H9 3.89 0.46 2.24; Pt(s) 0.39 -1.45 0.09; Pt(s) 0.04 1.51 0.09; Pt(s) 2.73 0.32 0.18"}}, "run_times": ["a search for a fragment's poses with the learned potential PET-MAD (85 atoms): 557 s on 16 vCPUs (AMD EPYC).", "a search for a step's saddles with the learned potential PET-MAD (85 atoms): 848 s on 16 vCPUs (AMD EPYC).", "rev-vdW-DF2 search for a saddle and its ends in our DFT code, with the learned potential PET-MAD choosing the steps, 2 runs (85 atoms): 1,035 to 1,348 s each on 16 vCPUs (Intel Xeon).", "rev-vdW-DF2 relaxation of a slab in our DFT code (76 atoms): 85 s on 16 vCPUs (Intel Xeon).", "rev-vdW-DF2 single point on a slab in our DFT code, with a search for lower electronic states, 3 runs (76 to 85 atoms): 26 to 600 s each on 16 vCPUs (AMD EPYC).", "r²SCAN+rVV10 single point on a slab in our DFT code, with a search for lower electronic states, 2 runs (76 to 85 atoms): 201 to 516 s each on 16 vCPUs (AMD EPYC, Intel Xeon).", "optB88-vdW single point on a slab in our DFT code, with a search for lower electronic states, 2 runs (76 to 85 atoms): 106 to 134 s each on 16 vCPUs (AMD EPYC, Intel Xeon).", "RPBE single point on a slab in our DFT code, with a search for lower electronic states, 2 runs (76 to 85 atoms): 70 to 88 s each on 16 vCPUs (AMD EPYC, Intel Xeon).", "searches for saddles and their ends with a learned potential, and not DFT (85 atoms): 15 s on one shared H100.", "rev-vdW-DF2 force constants of an adsorbate by finite differences in our DFT code, 2 runs (85 atoms): 784 to 2,511 s each on 16 vCPUs (AMD EPYC, Intel Xeon)."]}